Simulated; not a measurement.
{"formula": "Ca2Pt2Si", "space_group": "C2/c", "property": "optical response and colour of a metal", "method": {"name": "r²SCAN", "program": "dft", "known_error": "In our tests on 21 metals, its reflectance near 633 nm missed the measured one by 4 percentage points in the median, but by 19 to 28 in copper, TiN and AuAl₂, and in an earlier test by 38 in VN."}, "notes": ["The spectrum is that of independent particles, without local fields or spin–orbit coupling. The free electrons' damping isn't calculated, but taken as 0.1 eV. The transitions between bands are smeared by 0.1 eV, and their lifetimes, which would smooth peaks and dips, are left out.", "The lowest plasmon is taken as the first energy at which ε₁ rises through zero with an ε₂ under 2, or under 5 if that zero is sharp. The strongest peak of energy loss can lie far higher. Over 8 eV ε₁ often grazes zero, so the plasmon can be many eV wide, and another zero could have counted. Its energy hasn't been tested against measurement."], "structure": {"cell": {"a": 9.558, "b": 5.687, "c": 7.744, "beta": 101.08}, "sites": [["Ca", "8f", 0.1532, 0.1245, 0.1529], ["Pt", "8f", 0.1244, 0.367, 0.5037], ["Si", "4e", 0, 0.5963, 0.25]], "relaxed_in": "r²SCAN", "starting_structure": "a calculated one from the Open Quantum Materials Database"}, "values": {"unscreened_plasma_energy_of_free_electrons_eV": 3.77, "least_unscreened_plasma_energy_over_polarisations_eV": 2.05, "polarisation_of_plasmon_and_onset": "in the direction in which the crystal conducts best", "lowest_plasmon_eV": 13.05, "interband_onset_eV": null, "reflectance_percent": {"450 nm": 48, "550 nm": 50, "633 nm": 53, "650 nm": 53}, "permittivity_at_633_nm": {"ε1": 0.63, "ε2": 14}, "interband_ε2": {"0.5 eV": 32, "0.75 eV": 25, "1 eV": 17, "1.25 eV": 15, "1.5 eV": 13, "2 eV": 13, "3 eV": 9.9, "5 eV": 7.4}, "colour_CIELAB": {"L*": 76, "a*": 1, "b*": 3, "C*": 3}, "sunlight_absorbed_by_an_opaque_piece_percent": 48, "daylight_through_a_10_nm_film_percent": 32, "width_of_hyperbolic_range_eV": 0.0, "absorption_of_a_small_sphere_in_water_um2_per_um3": {"400 to 700 nm": 20, "700 to 1350 nm": 5.1}, "mean_interband_ε2_from_800_to_2500_nm": 20}, "ground_state": {"method": "r²SCAN", "program": "dft", "energy_above_hull_meV_per_atom": 0, "magnetic_order": "none"}, "notes_on_the_results": {"notes": ["A reflectance is a flat surface's at normal incidence, and the colour is that of its mirror reflection in daylight. They and ε are means over polarisations. The film is free-standing, and the sunlight is AM1.5G. The sphere is far smaller than the wavelength, and a value for a range is a mean over photon energy.", "The crystal is so anisotropic that the film is calculated from the whole tensor of ε, and not from its mean. The film's value is the daylight that passes through flat grains which are much wider than the wavelength, averaged over all their orientations, for unpolarised light that falls face on. A single crystal 10 nm thick would pass 26 to 38%, depending on its orientation. A film whose grains are far smaller than its thickness would pass 32%, by Bruggeman's effective medium. We haven't tested either model of the grains against a measured film, and grains of a size between them can give a value outside both.", "The free electrons' plasma energy is 3.77 eV (5.8 at 5° from c, 2.2 nearly perpendicular to the bc plane and 2.1 along b). The plasmon is given for light polarised in the direction in which the crystal conducts best. That polarisation's ε₁ first rises through zero at 3.67 eV, but with an ε₂ of 4.2 that is too damped to count as a plasmon. With such a loss a zero counts only if its width is under a fifth of its energy, and this one's width is 1.67 eV. The lowest zero that is sharp, or has little loss, is the plasmon at 13.05 eV.", "Up to 8 eV, the mean ε₂ of the transitions between bands has a local peak of 7.8 at 4.8 eV. For light polarised in the direction in which the crystal conducts best, the ε₂ of the transitions between bands is already over 1 at 0.3 eV, the lowest energy that is looked at, so no onset is given. A clear window, in which it stays under 1 just above the plasmon, is looked for only where the plasmon lies under 5 eV.", "At 633 nm, by axis, ε is −13 + 12i along c, 4.4 + 15i along b and 10 + 14i perpendicular to the bc plane. Depending on the polarisation, the reflectance runs from 43 to 71%, a contrast of 28 points.", "The absorption of a small sphere of it in water has no strong, clear peak between 0.5 and 5 eV, but rises to 63 μm² per μm³ by 5 eV. The sphere's plasmon needs ε₁ near −3.5 and a small ε₂.", "From 0.41 eV to 4.95 eV, ε₁ is negative for one polarisation and positive for another, and that is the widest of several such stretches. But to count as hyperbolic it has to be larger in size than ε₂ in both, and no such range is 0.05 eV wide. Within that stretch it comes nearest at 1.72 eV, where ε is −15 + 15i at 3° from c and 14 + 14i along b."]}, "run_times": {"this_property": ["r²SCAN single point with independent-particle optics (10 atoms, 300 k-points, 150-point k-mesh for the optics, 161 bands, k·p interpolation between the k-points): 54 s on 16 vCPUs (AMD EPYC)."]}}